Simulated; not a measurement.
{"formula": "RbScSe4", "space_group": "P4/nbm", "property": "spin–orbit splittings at the band edges", "method": {"name": "r²SCAN with spin–orbit coupling", "program": "dft", "known_error": "In our tests on 11 semiconductors with no atom heavier than tellurium, r²SCAN's split-off energies were typically 5% under the measured ones (in Carrier and Wei, arXiv:cond-mat/0403409), while its gaps are usually too narrow, and its spin splittings have had only one test against measurement (Sakano et al., arXiv:1205.3005)."}, "notes": ["The bands, and so the gap, were made self-consistent with spin–orbit coupling, with no atom moved.", "The crystal has an inversion, which with time reversal keeps every level twofold, so no band's spins are split.", "Coordinates of k are in the reciprocal axes of the conventional cell."], "caution": "The crystal's structure or ground state is in some doubt; see the notes after the results.", "values": {"r²SCAN_gap_without_the_coupling_eV": 0.47, "r²SCAN_gap_with_the_coupling_eV": 0.46, "valence_top_at": "Γ", "conduction_bottom_at": "near k = (0.29, 0.28, 0.01)", "valence_spin_splitting_meV": 0, "valence_spin_splitting_coefficient_α_eV_Å": 0, "conduction_spin_splitting_meV": 0, "conduction_spin_splitting_coefficient_α_eV_Å": 0}, "structure": {"origin_choice": 2, "cell": {"a": 6.079, "c": 8.384}, "sites": [["Rb", "2a", 0.25, 0.25, 0], ["Sc", "2b", 0.25, 0.25, 0.5], ["Se", "8m", 0.1102, 0.8898, 0.3083]], "relaxed_in": "r²SCAN+rVV10", "starting_structure": "a calculated one, made by putting other elements into a structure from the Materials Project or the Crystallography Open Database and relaxing it with the learned potential PET-OMat"}, "ground_state": {"method": "r²SCAN+rVV10", "program": "dft", "energy_above_hull_meV_per_atom": 19, "magnetic_order": "none"}, "notes_on_the_results": {"notes": ["Without the coupling, neither edge is a threefold level that lies clear of the other bands, so no split-off energy is given.", "The remaining notes are on the crystal's structure and ground state.", "In r²SCAN+rVV10, a gap as narrow as this crystal's is often half the real one, or less."]}, "run_times": {"this_property": ["r²SCAN single point, 2 runs (12 atoms): 6 s (36 k-points) and 15 s (108 k-points) on 4 vCPUs (Intel Xeon).", "r²SCAN single point with band energies (12 atoms, 72 k-points, bands at 67 k-points): 9 s on 16 vCPUs (Intel Xeon).", "r²SCAN single point with band energies (12 atoms, 72 k-points, bands at 10 k-points): 20 s on 4 vCPUs (Intel Xeon).", "r²SCAN+SOC single point with band energies (12 atoms, 64 k-points, with a search for the band edges over many further k-points): 36 s on 16 vCPUs (Intel Xeon).", "Together these used 15 vCPU-minutes."]}}